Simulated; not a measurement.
{"formula": "Nb2Cr", "space_group": "I4/mmm", "property": "orbital make-up of the electronic states", "method": {"name": "r²SCAN, with Löwdin's projections of the states", "program": "our DFT code", "known_error": "In our tests on 61 crystals, our DFT code and VASP agreed within 0.05 eV on a centre and 1 point on a share nine times in ten, but another choice of orbitals often changes a share by 10 to 60% of itself, and typically moves a centre by 0.1 eV, or by 0.3 for an early metal's d and 0.7 for a metal's p."}, "notes": ["Our DFT code projects the states on free atoms' orbitals, made orthogonal by Löwdin's method, and our own script averages over energy, so counts and shares are approximate.", "A shell's centre is the mean energy of the middle 80% of its filled states, over all its element's atoms, and its marks are the means around their 10% and 90% points. Its count includes its share of the bonds, so a formally empty shell has one too.", "Energies are from the Fermi level, and states are counted down to −17 eV. A shell may have gaps between its marks, so its centre is a mean and needn't be a level. Weight in a distant band can pull a mark far out, and the centre too.", "Densities of states are of both spins, and are converged to about 5%, except beside narrow peaks and in dips. Those at the Fermi level are averaged over about 0.1 eV, so beside a steep edge they take in its tail.", "The rest of the states lies in shells that aren't named, such as most elements' outer s, or in no orbital, as between the atoms. Most metals' empty p shells aren't projected on, so their neighbours' counts and shares take in part of that weight.", "The remaining notes are on the crystal's structure and ground state.", "r²SCAN puts the magnetic metals Cr, Fe and Co too low in energy beside many of their compounds, so one that has been made can seem unstable, most of all where that element is among its competing phases."], "caution": "The crystal's structure or ground state is in some doubt; see the notes after the results.", "values": {"filled_shells": {"Nb 4d": {"electrons_per_atom": 4.2, "centre_eV": -1.98, "lower_mark_eV": -3.6, "upper_mark_eV": -0.5}, "Cr 3d": {"electrons_per_atom": 5.2, "centre_eV": -1.47, "lower_mark_eV": -3.1, "upper_mark_eV": -0.4}}, "states_at_the_fermi_level_per_eV_per_atom": 0.94, "mean_states_per_eV_per_atom_in_ranges_from_the_fermi_level": {"−1.5 to 0 eV": 1.49, "−0.3 to 0 eV": 1.17, "0 to 0.3 eV": 0.78, "0 to 1.5 eV": 0.65}, "shares_at_the_fermi_level_percent": {"Nb 4d": 49, "Cr 3d": 37, "the rest": 14}, "states_at_the_fermi_level_per_eV_per_atom_of_its_element": {"Nb 4d": 0.69, "Cr 3d": 1.04}}, "structure": {"cell": {"a": 3.13, "c": 9.735}, "sites": [["Nb", "4e", 0, 0, 0.3443], ["Cr", "2a", 0, 0, 0]], "relaxed_in": "r²SCAN", "starting_structure": "a guess, made by putting other elements into a known structure and scaling its cell"}, "ground_state": {"method": "r²SCAN", "program": "our DFT code", "energy_above_hull_meV_per_atom": 141, "magnetic_order": "ferromagnetic"}, "notes_on_the_results": {"notes": ["Within 1.5 eV of the Fermi level the density of states, per eV and atom and averaged over about 0.1 eV, is highest (1.77) at −1.20 eV. It stays above half of that from −2.03 to +0.08 eV, which reaches beyond those 1.5 eV. Within 1.5 eV of the Fermi level it is lowest (0.44) at +0.60 eV.", "The remaining notes are on the crystal's structure and ground state.", "DFT often gives a metal weak moments that the real one lacks, so this one's may not be real."]}, "run_times": {"this_property": ["Our DFT code, r²SCAN single point with density of states (3 atoms, 12×12×12 k-mesh, 22×22×22 k-mesh for the density of states, spin-polarised): 19 s on 16 vCPUs (AMD EPYC)."]}}